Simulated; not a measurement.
{"formula": "CdS", "space_group": "Fm-3m", "property": "point defect", "of": {"defect": "S vacancy"}, "method": {"name": "r²SCAN supercell at one k-point, searched from several starting structures in PBEsol, corrected for its size, and set against HSE06's band edges", "program": "VASP 6.6.1, with our DFT code for the band edges and the permittivity, and pydefect 0.10.1 for the correction", "known_error": "Seven anion vacancies' levels were 0.6 eV from measured ones on average; formation energies were 0.5 eV off for Schottky and Frenkel pairs, nearly all in halides, and a like calculation of neutral oxygen vacancies was 0.8 eV off."}, "notes": ["Charges from +2 to 0 were calculated, in a supercell of 54 atoms whose images lie 11.6 Å apart. There, at one mean-value k-point, away from Γ, VASP relaxed six defect structures with PBEsol, and then, with r²SCAN, the best at each charge that the defect held. A relaxation stops, often at its first step in the second functional, once it is predicted to gain under 4 meV more in the first or 8 meV in the second, and that gain is counted. One that runs out of steps may have up to 50 meV left. The size correction (after Kumagai and Oba) uses a static permittivity of 29.", "The remaining notes are on the crystal's structure and ground state.", "A real form can lie above another if it is made at high pressure or temperature. DFT can also misrank two forms, as r²SCAN puts rutile above anatase, and hcp Co above bcc."], "caution": "Some of these results are doubtful; see the notes after them.", "structure": {"cell": {"a": 5.453}, "sites": [["Cd", "4a", 0, 0, 0], ["S", "4b", 0.5, 0.5, 0.5]], "relaxed_in": "r²SCAN", "starting_structure": "a calculated one from the Materials Project"}, "values": {"host_band_gap_eV": 1.24, "stable_charges": [2, 1, 0], "further_charges_may_be_stable": true, "transition_levels": [{"charges": "+2/+1", "above_valence_band_eV": 1.22, "below_conduction_band_eV": 0.02, "kind": "shallow donor"}, {"charges": "+1/0", "above_valence_band_eV": 1.23, "below_conduction_band_eV": 0.0, "kind": "shallow donor"}], "formation_energy_with_fermi_level_at_valence_band_top_eV": {"+2": -1.69, "+1": -0.46, "0": 0.77}, "formation_energy_with_fermi_level_in_mid_gap_eV": -0.45, "growth_for_these_energies": {"favours_the_defect": "most", "chemical_potentials_from_elements_at_0_K_eV": {"S": -1.46}, "in_equilibrium_with": ["elemental Cd"]}, "opposite_growth": {"chemical_potentials_from_elements_at_0_K_eV": {"S": -0.01}, "in_equilibrium_with": ["solid CdS₂ from the Materials Project"], "adds_to_formation_energy_eV": 1.45}}, "ground_state": {"method": "r²SCAN", "program": "our DFT code", "energy_above_hull_meV_per_atom": 80, "magnetic_order": "none"}, "notes_on_the_results": {"notes": ["Aligned by the mean electrostatic potential, HSE06's valence-band top lies 0.37 eV below r²SCAN's, and its conduction-band bottom 0.14 eV above r²SCAN's, whose gap is 0.72 eV with the supercell's settings. Unless it is said below, a deep level stays put while those edges move, so its depth changes by that edge's shift.", "The level (+2/+1) is shallow: no deeper state of its electron was found by a search that began in PBEsol, and a hydrogen-like model with a calculated band mass of 0.23 free-electron masses binds it by roughly 0.015 eV. The level (+1/0) is shallow: no deeper state of its electron was found by a search that began in PBEsol, and a hydrogen-like model with a calculated band mass of 0.23 free-electron masses binds it by under 0.01 eV.", "At a charge of +2, its 6 nearest Cd (at first 2.73 Å away) move about 0.15 Å outwards.", "No run was made at a negative charge, since the search stops where PBEsol shows no level of the defect's own for more electrons, so such a state isn't ruled out.", "With the Fermi level less than 0.84 eV above the valence-band top its energy is below zero, so it would form until it had pushed the Fermi level back.", "The remaining notes are on the crystal's structure and ground state.", "The crystal lies 80 meV per atom above another structure of this formula, a measured one (COD 1011054) in space group P6_3mc.", "At its size, the gap in r²SCAN is typically 20 to 40% too narrow, by our tests, and can be under half the real one."]}, "run_times": {"this_property": ["Our DFT code, r²SCAN single point (2 atoms, 6×6×6 k-mesh): 4 s on 4 vCPUs (Intel Xeon Platinum 8259CL).", "Our DFT code, HSE06 single point with band energies (2 atoms, 7×7×7 k-mesh, bands at 3 k-points): 32 s on 16 vCPUs (AMD EPYC).", "Our DFT code, r²SCAN single point with band energies (2 atoms, 432 k-points, bands at 4 k-points): 4 s on 4 vCPUs (AMD EPYC).", "Our DFT code, r²SCAN DFPT Γ-point phonons, permittivity and Born charges with their ground state (2 atoms, 7×7×7 k-mesh, further k-points of its own for the field's response): 11 s on 4 vCPUs (AMD EPYC).", "pydefect, finite-size charge corrections, 5 runs: 2 to 3 s each on 4 vCPUs (AMD EPYC), summing to 11 s.", "Its runs, timed or not, include those on the perfect crystal, and any on an element, but not those behind its hull of competing phases."]}}